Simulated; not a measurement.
{"formula": "La2Cu4GaAl3", "space_group": "P-4m2", "property": "Bader charges", "method": {"name": "r²SCAN, with Bader's analysis of the density", "program": "our DFT code", "known_error": "In our tests on over 100 crystals, our DFT code's and VASP's mean charges of an element differed by 0.01 e in the median, and by about 0.3 e at most, in perchlorates, where our DFT code's match a calculation with all the electrons."}, "notes": ["Sites are numbered by element in the order of the structure's list, and are given only where an element's atoms differ by 0.05 e or more.", "A Bader charge is not an oxidation state: in a salt it's usually smaller, and in an alloy it also counts how the atoms share the space.", "Our own script averages the atoms' charges, and gives any maximum of the density on a bond between two like atoms of a non-metal or metalloid to those atoms.", "Electrons between the atoms, as in an electride, count as an atom's unless the density has a maximum there."], "values": {"mean_charges_e": {"La": 1.49, "Cu": -1.38, "Ga": -0.27, "Al": 0.93}, "charges_of_unlike_sites_e": {"Cu1": -1.35, "Cu2": -1.36, "Cu3": -1.41}, "mean_basin_volumes_Å3": {"La": 22.1, "Cu": 21.4, "Ga": 18.6, "Al": 12.7}}, "structure": {"cell": {"a": 4.297, "c": 10.089}, "sites": [["La", "2g", 0, 0.5, 0.2475], ["Cu", "1a", 0, 0, 0], ["Cu", "1b", 0.5, 0.5, 0], ["Cu", "2g", 0, 0.5, 0.6294], ["Ga", "1c", 0.5, 0.5, 0.5], ["Al", "1d", 0, 0, 0.5], ["Al", "2g", 0, 0.5, 0.8774]], "relaxed_in": "r²SCAN", "starting_structure": "a calculated one from the Alexandria database"}, "ground_state": {"method": "r²SCAN", "program": "our DFT code", "energy_above_hull_meV_per_atom": 62, "magnetic_order": "none"}, "run_times": {"this_property": ["Our DFT code, r²SCAN single point with Bader charges (10 atoms, 486 k-points): 53 s on 4 vCPUs (AMD EPYC)."]}}